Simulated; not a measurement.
{"formula": "BaPd2In2", "space_group": "P4/nmm", "property": "electric field gradients and quadrupole couplings", "method": {"name": "r²SCAN", "program": "our DFT code", "known_error": "In our tests on 74 crystals, 83 quadrupole couplings of various elements lay typically 10% from the measured ones, and within 25% four times in five, though small ones can be far off."}, "notes": ["The gradients are for atoms at rest. Vzz is the tensor's principal value of largest size. A coupling is the size of eQVzz/h, for the isotope's tabulated quadrupole moment Q (Stone, IAEA, INDC(NDS)-0833, 2021). A site's number counts its element's sites in the structure's order.", "Spin–orbit coupling is left out, which can move the gradients at and beside In. In our tests it moved some heavy elements' by next to nothing, and Bi's in Bi₂Se₃ by over half."], "caution": "Some of these results are doubtful; see the notes after them.", "structure": {"origin_choice": 2, "cell": {"a": 4.838, "c": 10.575}, "sites": [["Ba", "2c", 0.25, 0.25, 0.237], ["Pd", "2a", 0.75, 0.25, 0], ["Pd", "2c", 0.25, 0.25, 0.6247], ["In", "2b", 0.75, 0.25, 0.5], ["In", "2c", 0.25, 0.25, 0.883]], "relaxed_in": "r²SCAN", "starting_structure": "a calculated one from the Alexandria database"}, "values": {"sites": {"Ba": {"Vzz_1e21_V_per_m2": -0.44, "asymmetry": 0.0, "isotope": "137Ba", "quadrupole_coupling_size_MHz": 2.51, "highest_NQR_line_MHz": 1.26}, "Pd1": {"Vzz_1e21_V_per_m2": 8.13, "asymmetry": 0.0, "isotope": "105Pd", "quadrupole_coupling_size_MHz": 130, "highest_NQR_line_MHz": 38.9}, "Pd2": {"Vzz_1e21_V_per_m2": -2.82, "asymmetry": 0.0, "isotope": "105Pd", "quadrupole_coupling_size_MHz": 45.0, "highest_NQR_line_MHz": 13.5}, "In1": {"Vzz_1e21_V_per_m2": 4.06, "asymmetry": 0.0, "Vzz_axis": "along c", "isotope": "115In", "quadrupole_coupling_size_MHz": 75.8, "highest_NQR_line_MHz": 12.6}, "In2": {"Vzz_1e21_V_per_m2": -3.96, "asymmetry": 0.0, "Vzz_axis": "along c (towards a neighbouring Pd)", "isotope": "115In", "quadrupole_coupling_size_MHz": 73.9, "highest_NQR_line_MHz": 12.3}}}, "ground_state": {"method": "r²SCAN", "program": "our DFT code", "energy_above_hull_meV_per_atom": 18, "magnetic_order": "none"}, "notes_on_the_results": {"notes": ["By Löwdin's projections, In1's p orbital along the axis of Vzz holds 0.63 electrons, and the two across it 0.66 each on average; In2's p orbital along the axis of Vzz holds 0.72 electrons, and the two across it 0.65 each on average. These counts move charge from anions to cations, so they compare only between sites with like neighbours, and to about 0.03 electron. In our tests an imbalance of under 0.2 electron followed the gradient poorly.", "The gradient at Pd1 and Pd2 is what is left of large parts that cancel. In our repeats of gradients over 0.3 × 10²¹ V/m² that passed our other checks, our DFT code's and VASP's sizes differed by over a quarter at 3 of 36 sites of Pd and 12 of 55 of Pt.", "At Ba, Pd1 and Pd2, a coarser mesh of k-points may change the gradient by up to a quarter, or by 0.04 × 10²¹ V/m² where it is small."]}, "run_times": {"this_property": ["Our DFT code, r²SCAN single point with electric field gradients, 2 runs (10 atoms): 13 s (768 k-points) and 17 s (1,620 k-points) on 16 vCPUs (AMD EPYC).", "Our DFT code, r²SCAN single point (10 atoms, 384 k-points): 34 s on 4 vCPUs (AMD EPYC).", "Together these used 10 vCPU-minutes."]}}